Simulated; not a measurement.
{"formula": "YNi4Sb2", "space_group": "P4_2/mnm", "property": "orbital make-up of the electronic states", "method": {"name": "r²SCAN, with Löwdin's projections of the states", "program": "our DFT code", "known_error": "In our tests on 61 crystals, our DFT code and VASP agreed within 0.05 eV on a centre and 1 point on a share nine times in ten, but another choice of orbitals often changes a share by 10 to 60% of itself, and typically moves a centre by 0.1 eV, or by 0.3 for an early metal's d and 0.7 for a metal's p."}, "notes": ["Our DFT code projects the states on free atoms' orbitals, made orthogonal by Löwdin's method, and our own script averages over energy, so counts and shares are approximate.", "A shell's centre is the mean energy of the middle 80% of its filled states, over all its element's atoms, and its marks are the means around their 10% and 90% points. Its count includes its share of the bonds, so a formally empty shell has one too.", "Energies are from the Fermi level, and states are counted down to −12 eV, or −17 for Y 4d, Sb 5s and Sb 5p. A shell may have gaps between its marks, so its centre is a mean and needn't be a level. Weight in a distant band can pull a mark far out, and the centre too.", "Densities of states are of both spins, and are converged to about 5%, except beside narrow peaks and in dips. Those at the Fermi level are averaged over about 0.1 eV, so beside a steep edge they take in its tail.", "The rest of the states lies in shells that aren't named, such as most elements' outer s, or in no orbital, as between the atoms. Most metals' empty p shells aren't projected on, so their neighbours' counts and shares take in part of that weight.", "The d shell of Y is wide enough to take in part of the neighbours' states, so its weight in the filled states and at the Fermi level can be too high.", "These states are calculated without spin–orbit coupling, which would split Sb 5p."], "structure": {"cell": {"a": 7.494, "c": 4.01}, "sites": [["Y", "2a", 0, 0, 0], ["Ni", "8i", 0.1375, 0.592, 0], ["Sb", "4f", 0.2824, 0.2824, 0]], "relaxed_in": "r²SCAN", "starting_structure": "a calculated one from the Alexandria database"}, "values": {"filled_shells": {"Y 4d": {"electrons_per_atom": 2.4, "centre_eV": -2.91, "lower_mark_eV": null, "upper_mark_eV": -0.5}, "Ni 3d": {"electrons_per_atom": 9.0, "centre_eV": -1.78, "lower_mark_eV": -3.4, "upper_mark_eV": -0.6}, "Sb 5s": {"electrons_per_atom": 1.5, "centre_eV": -10.63, "lower_mark_eV": -11.5, "upper_mark_eV": -6.9}, "Sb 5p": {"electrons_per_atom": 3.7, "centre_eV": -4.2, "lower_mark_eV": -6.2, "upper_mark_eV": -1.4}}, "states_at_the_fermi_level_per_eV_per_atom": 0.65, "mean_states_per_eV_per_atom_in_ranges_from_the_fermi_level": {"−1.5 to 0 eV": 1.5, "−0.3 to 0 eV": 0.67, "0 to 0.3 eV": 0.71, "0 to 1.5 eV": 0.43}, "shares_at_the_fermi_level_percent": {"Ni 3d": 70, "Sb 5p": 14, "Y 4d": 11, "Sb 5s": 1, "the rest": 5}, "states_at_the_fermi_level_per_eV_per_atom_of_its_element": {"Y 4d": 0.49, "Ni 3d": 0.79, "Sb 5s": 0.021, "Sb 5p": 0.32}}, "ground_state": {"method": "r²SCAN", "program": "our DFT code", "energy_above_hull_meV_per_atom": 87, "magnetic_order": "none"}, "notes_on_the_results": {"notes": ["Part of Y 4d lies far down, among the s bands, which pull its lower mark down to −8.6 eV, so that isn't given as a value.", "Within 1.5 eV of the Fermi level the density of states, per eV and atom and averaged over about 0.1 eV, is highest (2.90) at −1.10 eV. It stays above half of that from −2.63 to −0.93 eV, which reaches beyond those 1.5 eV. Within 1.5 eV of the Fermi level it is lowest (0.24) at +0.65 eV."]}, "run_times": {"this_property": ["Our DFT code, r²SCAN single point with density of states (14 atoms, 225 k-points, 1,296-point k-mesh for the density of states): 62 s on 16 vCPUs (Intel Xeon)."]}}